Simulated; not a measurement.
{"formula": "BaMnRuO6", "space_group": "P312", "property": "electric field gradients and quadrupole couplings", "method": {"name": "r²SCAN+U (U = 1.7 eV on Mn)", "program": "dft", "known_error": "In our tests on 74 crystals, none a known magnet or with a U, 83 quadrupole couplings lay typically 10% from the measured ones, but small ones can be far off, and in four salts with nearly degenerate d orbitals Fe's Mössbauer splittings were mostly 1.6 to 3 times too large."}, "notes": ["The gradients are for atoms at rest. Vzz is the tensor's principal value of largest size. A coupling is the size of eQVzz/h, for the isotope's tabulated quadrupole moment Q (Stone, IAEA, INDC(NDS)-0833, 2021).", "The remaining notes are on the crystal's structure and ground state.", "r²SCAN+U can choose the wrong magnetic order, or give one to a crystal that really has none."], "caution": "Some of these results are doubtful; see the notes after them.", "structure": {"cell": {"a": 5.099, "c": 5.702}, "sites": [["Ba", "1a", 0, 0, 0], ["Mn", "1d", "1/3", "2/3", 0.5], ["Ru", "1f", "2/3", "1/3", 0.5], ["O", "6l", 0.0029, 0.3945, 0.6874]], "relaxed_in": "r²SCAN+U (U = 1.7 eV on Mn)", "starting_structure": "a calculated one from the Alexandria database"}, "values": {"sites": {"Ba": {"Vzz_1e21_V_per_m2": -9.81, "asymmetry": 0.23, "isotope": "137Ba", "quadrupole_coupling_size_MHz": 56.0, "highest_NQR_line_MHz": 28.2}, "Mn": {"Vzz_1e21_V_per_m2": 3.19, "asymmetry": 0.34, "Vzz_axis": "at 79° to its shortest bond (to O)", "isotope": "55Mn", "quadrupole_coupling_size_MHz": 25.4, "highest_NQR_line_MHz": 7.47}, "Ru": {"Vzz_1e21_V_per_m2": -9.79, "asymmetry": 0.23, "isotope": "101Ru", "quadrupole_coupling_size_MHz": 109, "highest_NQR_line_MHz": 32.3}, "O": {"Vzz_1e21_V_per_m2": -4.87, "asymmetry": 0.98, "isotope": "17O", "quadrupole_coupling_size_MHz": 3.01, "highest_NQR_line_MHz": 0.799}}}, "ground_state": {"method": "r²SCAN+U", "program": "dft", "energy_above_hull_meV_per_atom": 14, "magnetic_order": "ferrimagnetic", "kind_of_order_is_decided_in_this_method": false}, "notes_on_the_results": {"notes": ["By Löwdin's projections, Mn's d orbitals hold 4.99 electrons, and dxy + dx²−y² − (dxz + dyz)/2 − dz² is +0.05, with z along the axis of Vzz. These counts move charge from anions to cations, so they compare only between sites with like neighbours, and to about 0.03 electron. A positive imbalance makes Vzz more positive, but uneven p orbitals, which aren't counted, often outweigh it.", "The gradients are those of the magnetic state, whose order, uneven filling of the orbitals or slight distortion can give a site a gradient or an asymmetry that the structure's symmetry forbids. Where it makes a site's atoms differ, the largest is given. Vzz runs from −4.87 to +4.68 at O. An NQR line leaves out the hyperfine field of that order, which would split it.", "Where the asymmetry is near 1, Vzz's sign and axis say little.", "The remaining notes are on the crystal's structure and ground state.", "The magnetic order is undecided, since the lowest states are too close to rank with confidence.", "A distortion to a lower symmetry strains the crystal by up to 1.8% and shifts atoms by up to 0.05 Å, which is averaged out in the structure that is given.", "The electrons with a U may settle in several states, and this is the lowest that a search found in this cell.", "The crystal has moments on Ru, which has no U, and in our tests on such compounds so narrow a gap in r²SCAN+U was typically a seventh of HSE06's.", "The ground state leaves out spin–orbit coupling, which is strong on Ru, and can change or remove the moments, and with them the order and any gap."]}, "run_times": {"this_property": ["r²SCAN+U single point with electric field gradients (9 atoms, 300 k-points, spin-polarised): 31 s on 16 vCPUs (AMD EPYC).", "r²SCAN+U single point (9 atoms, 300 k-points, spin-polarised): 33 s on 16 vCPUs (AMD EPYC).", "Together these used 17 vCPU-minutes."]}}